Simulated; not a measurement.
{"formula": "WNi2Ir", "space_group": "I-4m2", "property": "Bader charges", "method": {"name": "r²SCAN, with Bader's analysis of the density", "program": "our DFT code", "known_error": "In our tests on over 100 crystals, our DFT code's and VASP's mean charges of an element differed by 0.01 e in the median, and by about 0.3 e at most, in perchlorates, where our DFT code's match a calculation with all the electrons."}, "notes": ["A Bader charge is not an oxidation state: in a salt it's usually smaller, and in an alloy it also counts how the atoms share the space.", "Our own script averages the atoms' charges, and gives any maximum of the density on a bond between two like atoms of a non-metal or metalloid to those atoms.", "Electrons between the atoms, as in an electride, count as an atom's unless the density has a maximum there.", "The values leave out spin–orbit coupling."], "structure": {"cell": {"a": 3.683, "c": 7.48}, "sites": [["W", "2a", 0, 0, 0], ["Ni", "2b", 0, 0, 0.5], ["Ni", "2c", 0, 0.5, 0.25], ["Ir", "2d", 0, 0.5, 0.75]], "relaxed_in": "r²SCAN", "starting_structure": "a calculated one from the Alexandria database"}, "values": {"mean_charges_e": {"W": 1.06, "Ni": -0.08, "Ir": -0.9}, "mean_basin_volumes_Å3": {"W": 13.0, "Ni": 10.5, "Ir": 16.7}}, "ground_state": {"method": "r²SCAN", "program": "our DFT code", "energy_above_hull_meV_per_atom": 29, "magnetic_order": "none"}, "notes_on_the_results": {"notes": ["The remaining notes are on the crystal's structure and ground state.", "The crystal lies 29 meV per atom above another structure of this formula, one from our own calculations in space group Pmn2_1."]}, "run_times": {"this_property": ["Our DFT code, r²SCAN single point with Bader charges (4 atoms, 3,888 k-points): 31 s on 4 vCPUs (AMD EPYC)."]}}